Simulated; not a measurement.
{"material": "Nb₃Ga₂ on diamond(001)", "family": "contacts to diamond", "design": {"semiconductor": "diamond", "face": "(001)", "contact": "Nb3Ga2", "termination": null}, "name": "Nb₃Ga₂ on diamond(001)", "semiconductor": "diamond", "semiconductor_face": "(001)", "contact": "Nb3Ga2", "contact_structure": "relaxed from COD 1523839", "contact_space_group": "P4/mbm", "spin": "none, so any magnetic order is left out", "terminating_element": null, "segregated_element": null, "method": "Periodic cells of alternating semiconductor and contact, each with two interfaces and its own orientation of the contact, which takes the strain. The learned potential PET-MAD chose each cell's endings and arrangement. Our DFT code then relaxed all but the semiconductor's middle in r²SCAN (PAW, 480 eV). A barrier joins r²SCAN's Fermi level to the bulk's HSE06 band edges through the electrostatic potential in that middle, with spin–orbit coupling in the valence edge. It and the interface energy are means of the cell's two interfaces. The interface energy is against the bulk semiconductor and the strained contact, whose strain energy is the learned potential's, at the chemical potentials given, which are in the middle of any range that is left free, and against the pure element for any added atoms. That with no reservoir has each cell at the potentials that favour it least, of those that the two crystals allow. A relaxation has settled once its forces are under 0.12 eV/Å and the next step promises under 0.03 eV, or once they are under 0.35 eV/Å and two steps have gained under 0.03 eV.", "check_against_measurements": {"summary": "This method failed its comparison with measurements on such contacts. Against published hole barriers of 38 contacts on bare or terminated diamond, it was 0.62 eV off (root mean square), and 0.31 eV too high on average. The difference between two contacts or terminations was 0.66 eV off, which ties with the 0.67 eV of predicting none. Compounds and interface energies are unchecked. That comparison came before terminated faces were made to keep their order, and a rerun of most of those cases was no better. The calculated gap is 5.30 eV, against a measured 5.47 (as quoted by Baumann and Nemanich, Journal of Applied Physics 83, 2072, 1998). So these values are this method's, and aren't known to be a real contact's.", "properties": {}}, "notes": ["every interface is clean and at 0 K; the search lets the outer 3 to 4 Å of each crystal mix, which for a reactive metal can take up most or all of the contact, as that may be only 11 Å thick", "the search is short and can miss the lowest arrangement, and the barriers have no image lowering or band bending", "the k-mesh is shifted to leave out the zone's centre, so states at a band's very edge aren't sampled; a negative barrier means that the Fermi level lies in the band, and its size is rough", "VASP supplied the band edges' small steps from the k-mesh to the true extrema, and the spin–orbit shift"], "electron_barrier_eV": 3.94, "hole_barrier_eV": 1.36, "hse06_band_gap_eV": 5.3, "interface_energy_J_per_m2": 4.41, "interface_energy_with_no_reservoir_J_per_m2": 4.47, "values_are": "means over the cells", "cells_without_a_result": 0, "barrier_standard_error_eV": 0.1, "barrier_standard_error_is": "from the 0.14 eV by which such a contact's cells usually scatter", "chemical_potentials_against_the_elements_eV": {"C": 0.0, "Nb": -0.37, "Ga": -0.56}, "cells": [{"contact_face": "(001)", "contact_strains_percent": [3.1, 3.1], "area_angstrom2": 50.7, "formula": "C157Ga16Nb24", "electron_barrier_eV": 4.0, "hole_barrier_eV": 1.3, "interface_energy_J_per_m2": 4.34, "rough_electron_barriers_at_the_semiconductors_upper_and_lower_faces_from_the_field_in_its_middle_eV": [4.17, 3.82], "k_mesh": [4, 4, 1], "largest_force_eV_per_angstrom": 0.219, "relaxation_settled": true, "thickest_mixed_layer_angstrom": 0.0, "contact_atoms": 40, "contact_atoms_over_3.6_angstrom_from_the_semiconductors": 25, "structure_from_the_learned_potential": {"lattice_angstrom": [[5.035, 5.035, 0.0], [-5.035, 5.035, 0.0], [-1.261, 3.758, 31.661]], "species": ["Ga", "Ga", "Ga", "Ga", "Nb", "Nb", "Nb", "Nb", "Nb", "Nb", "C", "C", "C", "C", "C", "C", "C", "C", "C", "C", "C", "C", "C", "C", "C", "C", "C", "C", "C", "C", "C", "C", "C", "C", "C", "C", "C", "C", "C", "C", "C", "C", "C", "C", "C", "C", "C", "C", "C", "C", "C", "C", "C", "C", "C", "C", "C", "C", "C", "C", "C", "C", "C", "C", "C", "C", "C", "C", "C", "C", "C", "C", "C", "C", "C", "C", "C", "C", "C", "C", "C", "C", "C", "C", "C", "C", "C", "C", "C", "C", "C", "C", "C", "C", "C", "C", "C", "C", "C", "C", "C", "C", "C", "C", "C", "C", "C", "C", "C", "C", "C", "C", "C", "C", "C", "C", "C", "C", "C", "C", "C", "C", "C", "C", "C", "C", "C", "C", "C", "C", "C", "C", "C", "C", "C", "C", "C", "C", "C", "C", "C", "C", "C", "C", "C", "C", "C", "C", "C", "C", "C", "C", "C", "C", "C", "C", "C", "C", "C", "C", "C", "C", "C", "C", "C", "C", "C", "Nb", "Nb", "Ga", "Ga", "Ga", "Ga", "Nb", "Nb", "Nb", "Nb", "Nb", "Nb", "Ga", "Ga", "Ga", "Ga", "Nb", "Nb", "Nb", "Nb", "Nb", "Nb", "Ga", "Ga", "Ga", "Ga", "Nb", "Nb", "Nb", "Nb"], "cartesian_positions_angstrom": [[-1.25, 2.587, -10.877], [-1.251, 5.243, -10.803], [2.531, 3.943, -10.555], [0.006, 8.979, -10.554], [1.271, 1.366, -10.413], [1.263, 6.403, -10.416], [0.236, 3.764, -9.064], [-2.738, 3.767, -9.065], [-1.251, 7.243, -8.903], [3.774, 6.057, -8.704], [-1.253, 5.17, -7.972], [1.372, 2.039, -7.966], [1.167, 7.079, -7.961], [1.285, 5.478, -7.955], [-3.786, 5.476, -7.963], [0.086, 2.46, -7.164], [2.454, 7.499, -7.162], [0.05, 0.069, -7.137], [2.483, 5.102, -7.128], [-0.025, 5.058, -7.109], [-2.479, 5.069, -7.106], [-2.497, 7.486, -7.102], [-0.004, 7.484, -7.088], [0.009, 8.823, -6.308], [2.507, 3.776, -6.32], [0.035, 3.756, -6.261], [-2.538, 3.761, -6.272], [-0.023, 1.258, -6.213], [2.55, 6.297, -6.211], [-0.037, 6.292, -6.165], [-2.482, 6.308, -6.169], [3.779, 3.787, -5.383], [-1.255, 3.758, -5.367], [-3.78, 3.777, -5.358], [1.268, 3.775, -5.347], [-1.251, 1.275, -5.315], [1.259, 6.295, -5.314], [1.262, 1.261, -5.313], [-1.262, 6.282, -5.285], [3.769, 5.036, -4.458], [1.261, 7.556, -4.449], [1.267, 5.03, -4.448], [-3.779, 5.037, -4.445], [-1.259, 7.563, -4.448], [-1.261, 2.519, -4.452], [-1.256, 5.023, -4.449], [1.259, 2.521, -4.45], [0.0, 0.0, -3.561], [0.0, 2.518, -3.561], [-2.518, 2.518, -3.561], [-2.518, 5.036, -3.561], [2.518, 2.518, -3.561], [2.518, 5.036, -3.561], [0.0, 5.036, -3.561], [0.0, 7.553, -3.561], [0.0, 1.259, -2.67], [0.0, 3.777, -2.67], [-2.518, 3.777, -2.67], [-2.518, 6.294, -2.67], [2.518, 3.777, -2.67], [2.518, 6.294, -2.67], [0.0, 6.294, -2.67], [0.0, 8.812, -2.67], [-3.777, 3.777, -1.78], [1.259, 1.259, -1.78], [-1.259, 1.259, -1.78], [-1.259, 3.777, -1.78], [-1.259, 6.294, -1.78], [3.777, 3.777, -1.78], [1.259, 3.777, -1.78], [1.259, 6.294, -1.78], [-3.777, 5.036, -0.89], [1.259, 2.518, -0.89], [-1.259, 2.518, -0.89], [-1.259, 5.036, -0.89], [-1.259, 7.553, -0.89], [3.777, 5.036, -0.89], [1.259, 5.036, -0.89], [1.259, 7.553, -0.89], [-2.518, 2.518, 0.0], [-2.518, 5.036, 0.0], [0.0, 0.0, 0.0], [0.0, 2.518, 0.0], [0.0, 5.036, 0.0], [0.0, 7.553, 0.0], [2.518, 2.518, 0.0], [2.518, 5.036, 0.0], [-2.518, 3.777, 0.89], [-2.518, 6.294, 0.89], [0.0, 1.259, 0.89], [0.0, 3.777, 0.89], [0.0, 6.294, 0.89], [0.0, 8.812, 0.89], [2.518, 3.777, 0.89], [2.518, 6.294, 0.89], [-1.259, 1.259, 1.78], [-1.259, 3.777, 1.78], [-3.777, 3.777, 1.78], [1.259, 1.259, 1.78], [1.259, 3.777, 1.78], [1.259, 6.294, 1.78], [-1.259, 6.294, 1.78], [3.777, 3.777, 1.78], [-1.259, 2.518, 2.67], [-1.259, 5.036, 2.67], [-3.777, 5.036, 2.67], [1.259, 2.518, 2.67], [1.259, 5.036, 2.67], [1.259, 7.553, 2.67], [-1.259, 7.553, 2.67], [3.777, 5.036, 2.67], [0.0, 0.0, 3.561], [0.0, 2.518, 3.561], [-2.518, 2.518, 3.561], [-2.518, 5.036, 3.561], [2.518, 2.518, 3.561], [2.518, 5.036, 3.561], [0.0, 5.036, 3.561], [0.0, 7.553, 3.561], [2.531, 6.312, 4.446], [-2.513, 3.759, 4.442], [2.514, 3.762, 4.447], [-0.005, 8.8, 4.452], [0.006, 6.31, 4.454], [-2.514, 6.309, 4.446], [0.001, 3.761, 4.453], [0.005, 1.273, 4.444], [1.275, 6.307, 5.338], [1.266, 8.803, 5.334], [1.267, 3.755, 5.344], [-1.266, 6.312, 5.342], [1.268, 1.275, 5.343], [-1.271, 8.793, 5.341], [-1.264, 3.764, 5.336], [-1.251, 1.274, 5.344], [-3.769, 5.035, 6.175], [1.266, 5.035, 6.169], [3.776, 5.036, 6.174], [-1.255, 5.036, 6.175], [1.266, 7.556, 6.276], [1.276, 2.514, 6.3], [-1.255, 2.522, 6.28], [-1.259, 7.545, 6.296], [-5.028, 5.037, 7.006], [0.008, 5.033, 7.001], [2.519, 5.046, 7.033], [-2.508, 5.021, 7.034], [0.022, 2.514, 7.194], [-0.014, 7.549, 7.197], [-2.517, 2.518, 7.216], [2.525, 2.516, 7.246], [-0.009, 6.207, 7.992], [-0.005, 8.895, 7.993], [0.023, 1.173, 7.995], [0.019, 3.856, 7.994], [2.524, 6.226, 8.052], [-2.509, 3.85, 8.046], [2.52, 3.901, 8.077], [-2.514, 6.168, 8.066], [3.818, 5.874, 8.792], [1.233, 5.875, 8.797], [-3.803, 4.173, 8.818], [-1.217, 4.185, 8.81], [3.8, 4.306, 8.826], [1.239, 4.31, 8.826], [-1.235, 5.798, 8.844], [-3.79, 5.784, 8.842], [-0.021, 0.13, 10.643], [0.03, 5.171, 10.643], [1.234, 7.721, 10.616], [-1.227, 2.686, 10.61], [-2.515, 6.339, 10.828], [2.522, 3.922, 10.835], [-0.662, 7.65, 12.47], [0.67, 2.614, 12.47], [2.526, 6.015, 12.478], [-2.509, 4.321, 12.538], [0.001, 5.155, 14.142], [0.01, 0.118, 14.142], [-1.252, 2.633, 14.241], [2.523, 3.897, 14.098], [1.264, 7.668, 14.236], [-2.512, 6.429, 14.128], [0.811, 2.643, 15.891], [-0.796, 7.682, 15.89], [-2.514, 4.465, 15.889], [2.518, 5.839, 15.885], [0.006, 5.154, 17.622], [0.006, 0.12, 17.621], [-1.255, 2.633, 17.527], [2.524, 3.899, 17.662], [1.266, 7.67, 17.531], [-2.51, 6.417, 17.662], [0.67, 2.641, 19.307], [-0.658, 7.68, 19.308], [-2.51, 4.294, 19.289], [2.524, 6.009, 19.302]]}, "structure_relaxed_in_r2scan": {"lattice_angstrom": [[5.035, 5.035, 0.0], [-5.035, 5.035, 0.0], [-1.258, 3.641, 31.544]], "species": ["Ga", "Ga", "Ga", "Ga", "Nb", "Nb", "Nb", "Nb", "Nb", "Nb", "C", "C", "C", "C", "C", "C", "C", "C", "C", "C", "C", "C", "C", "C", "C", "C", "C", "C", "C", "C", "C", "C", "C", "C", "C", "C", "C", "C", "C", "C", "C", "C", "C", "C", "C", "C", "C", "C", "C", "C", "C", "C", "C", "C", "C", "C", "C", "C", "C", "C", "C", "C", "C", "C", "C", "C", "C", "C", "C", "C", "C", "C", "C", "C", "C", "C", "C", "C", "C", "C", "C", "C", "C", "C", "C", "C", "C", "C", "C", "C", "C", "C", "C", "C", "C", "C", "C", "C", "C", "C", "C", "C", "C", "C", "C", "C", "C", "C", "C", "C", "C", "C", "C", "C", "C", "C", "C", "C", "C", "C", "C", "C", "C", "C", "C", "C", "C", "C", "C", "C", "C", "C", "C", "C", "C", "C", "C", "C", "C", "C", "C", "C", "C", "C", "C", "C", "C", "C", "C", "C", "C", "C", "C", "C", "C", "C", "C", "C", "C", "C", "C", "C", "C", "C", "C", "C", "C", "Nb", "Nb", "Ga", "Ga", "Ga", "Ga", "Nb", "Nb", "Nb", "Nb", "Nb", "Nb", "Ga", "Ga", "Ga", "Ga", "Nb", "Nb", "Nb", "Nb", "Nb", "Nb", "Ga", "Ga", "Ga", "Ga", "Nb", "Nb", "Nb", "Nb"], "cartesian_positions_angstrom": [[-1.258, 2.588, -10.848], [-1.259, 5.198, -10.811], [2.512, 3.992, -10.494], [0.006, 9.028, -10.493], [1.298, 1.427, -10.43], [1.22, 6.464, -10.433], [0.222, 3.71, -9.002], [-2.74, 3.71, -9.003], [-1.259, 7.195, -8.933], [3.772, 5.911, -8.749], [-1.258, 5.167, -7.97], [1.393, 2.044, -7.98], [1.124, 7.08, -7.98], [1.263, 5.492, -7.955], [-3.782, 5.491, -7.954], [0.073, 2.465, -7.16], [2.444, 7.499, -7.161], [0.056, 0.071, -7.134], [2.46, 5.105, -7.134], [-0.027, 5.087, -7.101], [-2.49, 5.086, -7.102], [-2.51, 7.485, -7.079], [-0.008, 7.484, -7.08], [0.018, 8.819, -6.315], [2.503, 3.785, -6.313], [0.028, 3.761, -6.281], [-2.547, 3.759, -6.282], [-0.014, 1.264, -6.21], [2.53, 6.298, -6.21], [-0.032, 6.301, -6.155], [-2.485, 6.3, -6.156], [3.778, 3.788, -5.402], [-1.26, 3.757, -5.377], [-3.783, 3.776, -5.356], [1.266, 3.775, -5.358], [-1.26, 1.266, -5.329], [1.255, 6.297, -5.305], [1.263, 1.262, -5.308], [-1.259, 6.287, -5.284], [3.776, 5.029, -4.465], [1.256, 7.558, -4.447], [1.261, 5.031, -4.449], [-3.778, 5.033, -4.449], [-1.259, 7.57, -4.452], [-1.259, 2.516, -4.457], [-1.259, 5.023, -4.448], [1.261, 2.522, -4.448], [0.0, 0.0, -3.561], [0.0, 2.518, -3.561], [-2.518, 2.518, -3.561], [-2.518, 5.036, -3.561], [2.518, 2.518, -3.561], [2.518, 5.036, -3.561], [0.0, 5.036, -3.561], [0.0, 7.553, -3.561], [0.0, 1.259, -2.67], [0.0, 3.777, -2.67], [-2.518, 3.777, -2.67], [-2.518, 6.294, -2.67], [2.518, 3.777, -2.67], [2.518, 6.294, -2.67], [0.0, 6.294, -2.67], [0.0, 8.812, -2.67], [-3.777, 3.777, -1.78], [1.259, 1.259, -1.78], [-1.259, 1.259, -1.78], [-1.259, 3.777, -1.78], [-1.259, 6.294, -1.78], [3.777, 3.777, -1.78], [1.259, 3.777, -1.78], [1.259, 6.294, -1.78], [-3.777, 5.036, -0.89], [1.259, 2.518, -0.89], [-1.259, 2.518, -0.89], [-1.259, 5.036, -0.89], [-1.259, 7.553, -0.89], [3.777, 5.036, -0.89], [1.259, 5.036, -0.89], [1.259, 7.553, -0.89], [-2.518, 2.518, 0.0], [-2.518, 5.036, 0.0], [0.0, 0.0, 0.0], [0.0, 2.518, 0.0], [0.0, 5.036, 0.0], [0.0, 7.553, 0.0], [2.518, 2.518, 0.0], [2.518, 5.036, 0.0], [-2.518, 3.777, 0.89], [-2.518, 6.294, 0.89], [0.0, 1.259, 0.89], [0.0, 3.777, 0.89], [0.0, 6.294, 0.89], [0.0, 8.812, 0.89], [2.518, 3.777, 0.89], [2.518, 6.294, 0.89], [-1.259, 1.259, 1.78], [-1.259, 3.777, 1.78], [-3.777, 3.777, 1.78], [1.259, 1.259, 1.78], [1.259, 3.777, 1.78], [1.259, 6.294, 1.78], [-1.259, 6.294, 1.78], [3.777, 3.777, 1.78], [-1.259, 2.518, 2.67], [-1.259, 5.036, 2.67], [-3.777, 5.036, 2.67], [1.259, 2.518, 2.67], [1.259, 5.036, 2.67], [1.259, 7.553, 2.67], [-1.259, 7.553, 2.67], [3.777, 5.036, 2.67], [0.0, 0.0, 3.561], [0.0, 2.518, 3.561], [-2.518, 2.518, 3.561], [-2.518, 5.036, 3.561], [2.518, 2.518, 3.561], [2.518, 5.036, 3.561], [0.0, 5.036, 3.561], [0.0, 7.553, 3.561], [2.517, 6.31, 4.449], [-2.52, 3.761, 4.45], [2.52, 3.764, 4.45], [-0.007, 8.798, 4.453], [-0.003, 6.309, 4.452], [-2.519, 6.307, 4.45], [0.006, 3.762, 4.453], [0.002, 1.273, 4.452], [1.258, 6.311, 5.338], [1.255, 8.795, 5.337], [1.27, 3.767, 5.345], [-1.268, 6.306, 5.342], [1.266, 1.27, 5.344], [-1.268, 8.798, 5.349], [-1.257, 3.762, 5.336], [-1.258, 1.275, 5.338], [-3.773, 5.028, 6.177], [1.264, 5.044, 6.179], [3.772, 5.043, 6.178], [-1.263, 5.03, 6.178], [1.258, 7.554, 6.285], [1.264, 2.518, 6.292], [-1.255, 2.52, 6.282], [-1.27, 7.549, 6.297], [-5.036, 5.034, 7.015], [-0.0, 5.035, 7.016], [2.518, 5.052, 7.042], [-2.518, 5.023, 7.04], [0.022, 2.516, 7.204], [-0.022, 7.554, 7.202], [-2.515, 2.522, 7.213], [2.513, 2.518, 7.25], [-0.016, 6.209, 8.002], [-0.019, 8.897, 8.004], [0.015, 1.171, 8.002], [0.019, 3.861, 8.003], [2.518, 6.24, 8.037], [-2.518, 3.839, 8.038], [2.517, 3.907, 8.066], [-2.517, 6.166, 8.068], [3.806, 5.917, 8.816], [1.229, 5.917, 8.815], [-3.809, 4.154, 8.817], [-1.226, 4.154, 8.817], [3.786, 4.297, 8.862], [1.248, 4.296, 8.862], [-1.247, 5.779, 8.862], [-3.789, 5.779, 8.862], [-0.0, 0.028, 10.676], [0.001, 5.063, 10.676], [1.18, 7.579, 10.501], [-1.18, 2.543, 10.502], [-2.517, 6.247, 10.737], [2.518, 3.846, 10.733], [-0.684, 7.554, 12.413], [0.685, 2.519, 12.413], [2.518, 5.907, 12.44], [-2.518, 4.198, 12.448], [0.002, 5.055, 14.122], [-0.001, 0.02, 14.122], [-1.245, 2.535, 14.187], [2.518, 3.795, 14.048], [1.247, 7.57, 14.188], [-2.518, 6.309, 14.061], [0.815, 2.552, 15.841], [-0.814, 7.587, 15.841], [-2.517, 4.37, 15.843], [2.519, 5.724, 15.838], [0.005, 5.051, 17.577], [-0.003, 0.016, 17.576], [-1.255, 2.528, 17.44], [2.518, 3.801, 17.626], [1.256, 7.563, 17.44], [-2.517, 6.304, 17.613], [0.644, 2.54, 19.243], [-0.643, 7.575, 19.243], [-2.518, 4.152, 19.231], [2.519, 5.931, 19.241]]}}, {"contact_face": "(100)", "contact_strains_percent": [3.1, 1.4], "area_angstrom2": 50.7, "formula": "C160Ga20Nb32", "electron_barrier_eV": 3.88, "hole_barrier_eV": 1.41, "interface_energy_J_per_m2": 4.48, "k_mesh": [4, 4, 1], "largest_force_eV_per_angstrom": 0.269, "relaxation_settled": true, "thickest_mixed_layer_angstrom": 0.0, "contact_atoms": 52, "contact_atoms_over_3.6_angstrom_from_the_semiconductors": 40, "structure_from_the_learned_potential": {"lattice_angstrom": [[5.035, 5.035, 0.0], [-5.035, 5.035, 0.0], [3.777, 0.007, 36.146]], "species": ["Ga", "Ga", "Nb", "Nb", "Nb", "Nb", "Ga", "Ga", "Nb", "Nb", "C", "C", "C", "C", "C", "C", "C", "C", "C", "C", "C", "C", "C", "C", "C", "C", "C", "C", "C", "C", "C", "C", "C", "C", "C", "C", "C", "C", "C", "C", "C", "C", "C", "C", "C", "C", "C", "C", "C", "C", "C", "C", "C", "C", "C", "C", "C", "C", "C", "C", "C", "C", "C", "C", "C", "C", "C", "C", "C", "C", "C", "C", "C", "C", "C", "C", "C", "C", "C", "C", "C", "C", "C", "C", "C", "C", "C", "C", "C", "C", "C", "C", "C", "C", "C", "C", "C", "C", "C", "C", "C", "C", "C", "C", "C", "C", "C", "C", "C", "C", "C", "C", "C", "C", "C", "C", "C", "C", "C", "C", "C", "C", "C", "C", "C", "C", "C", "C", "C", "C", "C", "C", "C", "C", "C", "C", "C", "C", "C", "C", "C", "C", "C", "C", "C", "C", "C", "C", "C", "C", "C", "C", "C", "C", "C", "C", "C", "C", "C", "C", "C", "C", "C", "C", "C", "C", "C", "C", "C", "C", "Nb", "Nb", "Ga", "Ga", "Nb", "Nb", "Nb", "Nb", "Ga", "Ga", "Nb", "Nb", "Ga", "Ga", "Nb", "Nb", "Nb", "Nb", "Ga", "Ga", "Nb", "Nb", "Ga", "Ga", "Nb", "Nb", "Nb", "Nb", "Ga", "Ga", "Nb", "Nb", "Ga", "Ga", "Nb", "Nb", "Nb", "Nb", "Ga", "Ga", "Nb", "Nb"], "cartesian_positions_angstrom": [[0.451, 3.658, -12.535], [-2.066, 6.175, -12.535], [0.17, 0.821, -12.37], [-2.347, 3.339, -12.37], [0.182, 5.967, -11.092], [2.699, 3.448, -11.091], [2.866, 6.2, -10.727], [0.349, 8.719, -10.726], [0.044, 2.612, -10.08], [-2.47, 5.132, -10.08], [0.816, 6.291, -8.893], [3.327, 3.764, -8.889], [-1.228, 1.272, -8.883], [-3.747, 3.802, -8.882], [-0.814, 6.28, -8.869], [1.698, 3.759, -8.871], [1.252, 1.276, -8.841], [-1.266, 3.794, -8.837], [1.206, 7.574, -8.082], [3.726, 5.045, -8.077], [-1.253, 7.551, -8.056], [1.27, 5.038, -8.063], [-1.273, 2.514, -8.029], [-3.785, 5.041, -8.021], [1.312, 2.496, -8.0], [-1.203, 5.017, -8.002], [5.003, 5.032, -7.132], [-0.016, 7.608, -7.12], [2.48, 7.548, -7.139], [2.503, 5.088, -7.122], [-2.499, 5.051, -7.103], [-2.479, 7.494, -7.099], [0.042, 4.974, -7.105], [0.01, 2.536, -7.105], [0.002, 1.266, -6.239], [0.008, 6.29, -6.249], [-0.012, 8.829, -6.23], [2.519, 3.776, -6.243], [-2.521, 3.778, -6.24], [2.511, 6.31, -6.238], [0.008, 3.762, -6.205], [-2.509, 6.278, -6.204], [-3.78, 3.785, -5.345], [3.769, 3.791, -5.341], [-1.259, 1.267, -5.352], [-1.262, 3.768, -5.334], [-3.777, 6.282, -5.33], [1.257, 6.305, -5.347], [1.266, 3.773, -5.333], [-1.245, 6.284, -5.333], [3.775, 5.046, -4.45], [-1.257, 7.558, -4.453], [1.26, 5.042, -4.45], [1.255, 7.557, -4.453], [-1.26, 2.513, -4.448], [1.262, 2.516, -4.448], [-3.777, 5.031, -4.444], [-1.256, 5.028, -4.444], [0.0, 0.0, -3.561], [0.0, 2.518, -3.561], [-2.518, 2.518, -3.561], [-2.518, 5.036, -3.561], [2.518, 2.518, -3.561], [2.518, 5.036, -3.561], [0.0, 5.036, -3.561], [0.0, 7.553, -3.561], [0.0, 1.259, -2.67], [0.0, 3.777, -2.67], [-2.518, 3.777, -2.67], [-2.518, 6.294, -2.67], [2.518, 3.777, -2.67], [2.518, 6.294, -2.67], [0.0, 6.294, -2.67], [0.0, 8.812, -2.67], [-3.777, 3.777, -1.78], [1.259, 1.259, -1.78], [-1.259, 1.259, -1.78], [-1.259, 3.777, -1.78], [-1.259, 6.294, -1.78], [3.777, 3.777, -1.78], [1.259, 3.777, -1.78], [1.259, 6.294, -1.78], [-3.777, 5.036, -0.89], [1.259, 2.518, -0.89], [-1.259, 2.518, -0.89], [-1.259, 5.036, -0.89], [-1.259, 7.553, -0.89], [3.777, 5.036, -0.89], [1.259, 5.036, -0.89], [1.259, 7.553, -0.89], [-2.518, 2.518, 0.0], [-2.518, 5.036, 0.0], [0.0, 0.0, 0.0], [0.0, 2.518, 0.0], [0.0, 5.036, 0.0], [0.0, 7.553, 0.0], [2.518, 2.518, 0.0], [2.518, 5.036, 0.0], [-2.518, 3.777, 0.89], [-2.518, 6.294, 0.89], [0.0, 1.259, 0.89], [0.0, 3.777, 0.89], [0.0, 6.294, 0.89], [0.0, 8.812, 0.89], [2.518, 3.777, 0.89], [2.518, 6.294, 0.89], [-1.259, 1.259, 1.78], [-1.259, 3.777, 1.78], [-3.777, 3.777, 1.78], [1.259, 1.259, 1.78], [1.259, 3.777, 1.78], [1.259, 6.294, 1.78], [-1.259, 6.294, 1.78], [3.777, 3.777, 1.78], [-1.259, 2.518, 2.67], [-1.259, 5.036, 2.67], [-3.777, 5.036, 2.67], [1.259, 2.518, 2.67], [1.259, 5.036, 2.67], [1.259, 7.553, 2.67], [-1.259, 7.553, 2.67], [3.777, 5.036, 2.67], [0.0, 0.0, 3.561], [0.0, 2.518, 3.561], [-2.518, 2.518, 3.561], [-2.518, 5.036, 3.561], [2.518, 2.518, 3.561], [2.518, 5.036, 3.561], [0.0, 5.036, 3.561], [0.0, 7.553, 3.561], [0.009, 3.77, 4.445], [-2.501, 6.288, 4.444], [-0.005, 1.252, 4.448], [-2.518, 3.769, 4.449], [-0.006, 6.302, 4.449], [2.515, 3.786, 4.451], [-0.006, 8.818, 4.454], [2.515, 6.299, 4.453], [-3.766, 6.282, 5.312], [-1.249, 3.761, 5.32], [3.767, 3.785, 5.343], [1.248, 6.308, 5.337], [3.77, 6.3, 5.353], [1.253, 8.813, 5.346], [-1.25, 6.296, 5.351], [1.264, 3.775, 5.352], [-1.244, 2.535, 6.216], [-3.772, 5.05, 6.202], [-1.226, 4.982, 6.208], [1.298, 2.461, 6.209], [-1.282, 7.602, 6.226], [1.237, 5.088, 6.221], [1.224, 7.543, 6.242], [3.749, 5.024, 6.242], [-2.474, 5.02, 7.107], [0.055, 2.501, 7.11], [2.505, 7.559, 7.133], [5.026, 5.04, 7.138], [-2.512, 7.553, 7.165], [0.008, 5.041, 7.162], [2.461, 5.058, 7.179], [-0.061, 7.578, 7.184], [-0.008, 1.279, 7.948], [-2.529, 3.797, 7.948], [0.441, 3.77, 7.974], [-2.083, 6.285, 7.982], [0.022, 8.835, 7.997], [2.544, 6.317, 7.992], [2.074, 3.773, 7.995], [-0.452, 6.287, 7.994], [-3.732, 5.134, 9.187], [-1.212, 2.618, 9.184], [-0.909, 8.72, 9.84], [1.61, 6.203, 9.837], [1.441, 3.452, 10.195], [-1.077, 5.969, 10.196], [3.938, 5.851, 11.481], [1.42, 8.368, 11.482], [-3.33, 6.176, 11.642], [-0.812, 3.658, 11.641], [1.125, 5.51, 12.457], [-1.393, 8.028, 12.458], [-2.042, 2.368, 13.426], [-4.56, 4.886, 13.426], [0.692, 2.592, 13.756], [-1.826, 5.11, 13.756], [3.212, 5.11, 14.704], [0.694, 7.628, 14.704], [0.472, 4.891, 15.061], [-2.045, 7.409, 15.061], [-1.403, 3.018, 15.943], [-3.921, 5.536, 15.942], [1.758, 6.173, 16.764], [-0.76, 8.691, 16.764], [1.524, 3.423, 17.16], [-0.993, 5.94, 17.16], [4.041, 5.939, 18.096], [1.523, 8.457, 18.096], [-0.761, 3.656, 18.493], [-3.278, 6.174, 18.493], [1.116, 5.539, 19.313], [-1.402, 8.056, 19.313], [-2.045, 2.374, 20.195], [-4.563, 4.891, 20.195], [0.693, 2.592, 20.555], [-1.825, 5.11, 20.555], [3.211, 5.113, 21.499], [0.693, 7.63, 21.499], [0.477, 4.89, 21.83], [-2.041, 7.408, 21.831], [-1.392, 2.996, 22.799], [-3.91, 5.514, 22.799]]}, "structure_relaxed_in_r2scan": {"lattice_angstrom": [[5.035, 5.035, 0.0], [-5.035, 5.035, 0.0], [3.777, 0.01, 36.063]], "species": ["Ga", "Ga", "Nb", "Nb", "Nb", "Nb", "Ga", "Ga", "Nb", "Nb", "C", "C", "C", "C", "C", "C", "C", "C", "C", "C", "C", "C", "C", "C", "C", "C", "C", "C", "C", "C", "C", "C", "C", "C", "C", "C", "C", "C", "C", "C", "C", "C", "C", "C", "C", "C", "C", "C", "C", "C", "C", "C", "C", "C", "C", "C", "C", "C", "C", "C", "C", "C", "C", "C", "C", "C", "C", "C", "C", "C", "C", "C", "C", "C", "C", "C", "C", "C", "C", "C", "C", "C", "C", "C", "C", "C", "C", "C", "C", "C", "C", "C", "C", "C", "C", "C", "C", "C", "C", "C", "C", "C", "C", "C", "C", "C", "C", "C", "C", "C", "C", "C", "C", "C", "C", "C", "C", "C", "C", "C", "C", "C", "C", "C", "C", "C", "C", "C", "C", "C", "C", "C", "C", "C", "C", "C", "C", "C", "C", "C", "C", "C", "C", "C", "C", "C", "C", "C", "C", "C", "C", "C", "C", "C", "C", "C", "C", "C", "C", "C", "C", "C", "C", "C", "C", "C", "C", "C", "C", "C", "Nb", "Nb", "Ga", "Ga", "Nb", "Nb", "Nb", "Nb", "Ga", "Ga", "Nb", "Nb", "Ga", "Ga", "Nb", "Nb", "Nb", "Nb", "Ga", "Ga", "Nb", "Nb", "Ga", "Ga", "Nb", "Nb", "Nb", "Nb", "Ga", "Ga", "Nb", "Nb", "Ga", "Ga", "Nb", "Nb", "Nb", "Nb", "Ga", "Ga", "Nb", "Nb"], "cartesian_positions_angstrom": [[0.477, 3.638, -12.516], [-2.041, 6.156, -12.516], [0.233, 0.797, -12.288], [-2.284, 3.315, -12.288], [0.199, 5.918, -11.059], [2.717, 3.4, -11.059], [2.878, 6.133, -10.694], [0.36, 8.65, -10.694], [0.043, 2.578, -10.075], [-2.475, 5.096, -10.074], [0.827, 6.282, -8.884], [3.344, 3.767, -8.885], [-1.218, 1.272, -8.886], [-3.738, 3.794, -8.884], [-0.831, 6.278, -8.872], [1.686, 3.757, -8.87], [1.261, 1.272, -8.849], [-1.255, 3.791, -8.85], [1.21, 7.568, -8.075], [3.731, 5.048, -8.071], [-1.256, 7.55, -8.055], [1.263, 5.03, -8.054], [-1.276, 2.518, -8.025], [-3.79, 5.037, -8.018], [1.316, 2.499, -7.999], [-1.201, 5.02, -8.001], [5.006, 5.024, -7.136], [-0.016, 7.61, -7.129], [2.486, 7.539, -7.143], [2.502, 5.093, -7.126], [-2.499, 5.047, -7.102], [-2.482, 7.502, -7.1], [0.035, 4.984, -7.101], [0.012, 2.527, -7.109], [-0.004, 1.257, -6.241], [0.007, 6.301, -6.244], [-0.005, 8.824, -6.226], [2.524, 3.782, -6.242], [-2.52, 3.769, -6.246], [2.508, 6.31, -6.227], [0.009, 3.76, -6.215], [-2.507, 6.282, -6.208], [-3.774, 3.781, -5.342], [3.773, 3.789, -5.341], [-1.261, 1.27, -5.341], [-1.258, 3.769, -5.339], [-3.777, 6.287, -5.334], [1.254, 6.3, -5.339], [1.267, 3.769, -5.338], [-1.246, 6.29, -5.334], [3.774, 5.042, -4.451], [-1.258, 7.558, -4.452], [1.261, 5.034, -4.451], [1.256, 7.554, -4.45], [-1.26, 2.52, -4.447], [1.261, 2.516, -4.448], [-3.778, 5.032, -4.449], [-1.257, 5.032, -4.449], [0.0, 0.0, -3.561], [0.0, 2.518, -3.561], [-2.518, 2.518, -3.561], [-2.518, 5.036, -3.561], [2.518, 2.518, -3.561], [2.518, 5.036, -3.561], [0.0, 5.036, -3.561], [0.0, 7.553, -3.561], [0.0, 1.259, -2.67], [0.0, 3.777, -2.67], [-2.518, 3.777, -2.67], [-2.518, 6.294, -2.67], [2.518, 3.777, -2.67], [2.518, 6.294, -2.67], [0.0, 6.294, -2.67], [0.0, 8.812, -2.67], [-3.777, 3.777, -1.78], [1.259, 1.259, -1.78], [-1.259, 1.259, -1.78], [-1.259, 3.777, -1.78], [-1.259, 6.294, -1.78], [3.777, 3.777, -1.78], [1.259, 3.777, -1.78], [1.259, 6.294, -1.78], [-3.777, 5.036, -0.89], [1.259, 2.518, -0.89], [-1.259, 2.518, -0.89], [-1.259, 5.036, -0.89], [-1.259, 7.553, -0.89], [3.777, 5.036, -0.89], [1.259, 5.036, -0.89], [1.259, 7.553, -0.89], [-2.518, 2.518, 0.0], [-2.518, 5.036, 0.0], [0.0, 0.0, 0.0], [0.0, 2.518, 0.0], [0.0, 5.036, 0.0], [0.0, 7.553, 0.0], [2.518, 2.518, 0.0], [2.518, 5.036, 0.0], [-2.518, 3.777, 0.89], [-2.518, 6.294, 0.89], [0.0, 1.259, 0.89], [0.0, 3.777, 0.89], [0.0, 6.294, 0.89], [0.0, 8.812, 0.89], [2.518, 3.777, 0.89], [2.518, 6.294, 0.89], [-1.259, 1.259, 1.78], [-1.259, 3.777, 1.78], [-3.777, 3.777, 1.78], [1.259, 1.259, 1.78], [1.259, 3.777, 1.78], [1.259, 6.294, 1.78], [-1.259, 6.294, 1.78], [3.777, 3.777, 1.78], [-1.259, 2.518, 2.67], [-1.259, 5.036, 2.67], [-3.777, 5.036, 2.67], [1.259, 2.518, 2.67], [1.259, 5.036, 2.67], [1.259, 7.553, 2.67], [-1.259, 7.553, 2.67], [3.777, 5.036, 2.67], [0.0, 0.0, 3.561], [0.0, 2.518, 3.561], [-2.518, 2.518, 3.561], [-2.518, 5.036, 3.561], [2.518, 2.518, 3.561], [2.518, 5.036, 3.561], [0.0, 5.036, 3.561], [0.0, 7.553, 3.561], [0.008, 3.771, 4.447], [-2.514, 6.289, 4.446], [0.003, 1.252, 4.451], [-2.519, 3.77, 4.45], [-0.004, 6.301, 4.451], [2.511, 3.784, 4.45], [0.002, 8.817, 4.454], [2.52, 6.3, 4.454], [-3.767, 6.278, 5.329], [-1.25, 3.762, 5.323], [3.768, 3.788, 5.334], [1.252, 6.303, 5.336], [3.774, 6.291, 5.356], [1.254, 8.814, 5.358], [-1.255, 6.301, 5.347], [1.264, 3.782, 5.351], [-1.245, 2.529, 6.217], [-3.761, 5.047, 6.226], [-1.223, 4.988, 6.206], [1.293, 2.469, 6.21], [-1.275, 7.608, 6.234], [1.238, 5.088, 6.237], [1.231, 7.539, 6.244], [3.742, 5.02, 6.246], [-2.454, 5.026, 7.111], [0.058, 2.505, 7.109], [2.5, 7.557, 7.132], [5.015, 5.04, 7.132], [-2.514, 7.556, 7.16], [-0.001, 5.038, 7.163], [2.467, 5.054, 7.181], [-0.046, 7.573, 7.177], [0.001, 1.276, 7.959], [-2.515, 3.796, 7.956], [0.427, 3.766, 7.979], [-2.091, 6.286, 7.981], [0.04, 8.83, 7.994], [2.556, 6.313, 7.994], [2.085, 3.77, 7.994], [-0.433, 6.292, 7.994], [-3.732, 5.1, 9.184], [-1.215, 2.583, 9.184], [-0.898, 8.656, 9.804], [1.62, 6.137, 9.804], [1.458, 3.405, 10.167], [-1.06, 5.923, 10.168], [4.01, 5.838, 11.398], [1.492, 8.356, 11.398], [-3.299, 6.162, 11.625], [-0.782, 3.644, 11.625], [1.138, 5.47, 12.427], [-1.38, 7.987, 12.427], [-2.034, 2.318, 13.371], [-4.551, 4.836, 13.371], [0.704, 2.551, 13.707], [-1.814, 5.069, 13.707], [3.208, 5.05, 14.644], [0.69, 7.567, 14.644], [0.477, 4.839, 15.028], [-2.041, 7.357, 15.028], [-1.383, 2.97, 15.899], [-3.901, 5.488, 15.899], [1.778, 6.137, 16.718], [-0.74, 8.654, 16.718], [1.547, 3.392, 17.119], [-0.971, 5.909, 17.119], [4.064, 5.909, 18.054], [1.546, 8.427, 18.054], [-0.74, 3.619, 18.455], [-3.258, 6.137, 18.455], [1.134, 5.489, 19.274], [-1.383, 8.007, 19.274], [-2.041, 2.322, 20.145], [-4.559, 4.84, 20.145], [0.69, 2.533, 20.529], [-1.828, 5.05, 20.529], [3.22, 5.069, 21.464], [0.702, 7.587, 21.464], [0.484, 4.837, 21.802], [-2.034, 7.355, 21.802], [-1.38, 2.954, 22.746], [-3.897, 5.471, 22.746]]}}], "notes_on_the_results": {"notes": ["the search could add or remove atoms at the chemical potentials given, as if from a reservoir, and the interface energy includes what that gained; had the two crystals been their only source, with pure elements left over, the same cells would give 4.47 J/m², or less if those elements reacted in turn"]}, "run_times": ["structure search with the learned potential PET-MAD, 2 runs (197 to 212 atoms): 1,269 to 1,449 s each on 16 vCPUs (AMD EPYC).", "r²SCAN relaxation in our DFT code, 2 runs (197 to 212 atoms): 291 to 391 s each on 16 vCPUs (AMD EPYC, Intel Xeon).", "r²SCAN single point in our DFT code (197 atoms): 307 s on 16 vCPUs (AMD EPYC).", "r²SCAN single point in our DFT code (212 atoms): 151 s on 16 vCPUs (AMD EPYC)."]}